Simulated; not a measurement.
{"film": "amorphous HfO₂", "guest": "Cu", "charge": "0", "method": "Plane-wave PAW DFT in our DFT code, at Γ, in fixed periodic cells with one added atom of the guest. Many starts were proposed by a learned potential, and r²SCAN found every structure here, with a cutoff of 330 eV, coarse grids and a held total spin. Energies are single points at those structures, with a free spin and the program's search for lower electronic states, in r²SCAN, r²SCAN+rVV10 and PBEsol at 570 eV, and in HSE06 and DD-PBE0 at 510 eV. (The cutoffs are smooth, and the program's warnings quote their upper ends, 10% higher.) Another method may prefer another site, spin or path than r²SCAN's. DD-PBE0 is PBE0 with 1/ε∞ of exact exchange, here 0.23. A full shell with a wide gap was tested for a magnetic state only in r²SCAN. There is no spin–orbit coupling, and no thermal or zero-point term. A cell's highest filled and lowest empty Kohn–Sham levels are given where they lie at the guest, shifted for its images, which can put them outside the gap.", "cells": "The film is modelled by 6 periodic cells, with no surface, which were chosen from 12 for a low energy and a wide gap. First the learned potential PET-MAD-S 1.6 quenched them from the melt at a median rate of about 70 K/ps, with springs to keep hot anions from pairing. r²SCAN, in an earlier build of our DFT code, then aged each by keeping whichever of over 100 local disturbances lowered it, and r²SCAN+rVV10 relaxed it to zero stress. This record uses 4 of them.", "check_against_measurements": "This film and charge haven't been checked. In the method's main check, which it missed, singly charged ions' barriers in SiO₂ and As₂Se₃ were about a quarter too low. Six looser comparisons were from 56% too low to 31% too high, and four disputed or doubtful measurements were missed by factors of 2 to 9.", "known_errors": "Cells' barriers scatter by a median 21% of their mean. A missed chain leaves a barrier too high, and a missed site too low. Searched twice as hard from another seed, 11 barriers under 2.8 eV moved by a mean of 7% (37% at worst). Higher ones are usually too high: 11 moved by a mean of 12% (39% at worst), mostly downwards. The RPA, at r²SCAN's structures, differed from 113 full shells' barriers by a mean of 4%, and VASP's r²SCAN from 14 barriers by 1%. In cells four times as large, 9 barriers at charge +1 moved by a mean of 1.4%, and 3 other saddles weren't found again. Real films have rarer and deeper traps, and other defects, than a few small cells do.", "film_alone": {"atoms_in_a_cell": {"Hf": 36, "O": 72}, "density_g_per_cm3": 9.71, "r²SCAN_permittivity_at_Γ_as_a_median_of_three_cells": {"static": 19.0, "optical": 4.43}, "gap_at_Γ_eV": {"r²SCAN": 4.46, "r²SCAN+rVV10": 4.43, "PBEsol": 3.91, "HSE06": 5.57, "DD-PBE0": 6.14}}, "definitions": "A cell's barrier is the highest top on the lowest chain of hops found that takes the guest from its lowest site to a site at least 10 Å away, and counts from the lowest site. The search, in r²SCAN, pulled the guest from the low sites in many directions, ran elastic bands between some of them, converged the saddles that mattered, and relaxed to both sides of each. The other methods were run only at the first site and r²SCAN's one or two highest tops, so they can miss their own highest. It's that atom's own barrier, with no field and no other defect. The charge is the whole cell's, and the barrier has no correction for its images. The film's strain energy is that of its atoms as they stand, with the guest taken away, over the untouched film. Its lasting change compares the last site with the first, each emptied and relaxed. Two of the film's atoms count as bonded up to 0.33 Å over their covalent radii's sum, unless both are Si, Ge, B or P and they share two or more N, O or C neighbours. A bond is listed as broken or made only if their distance also changes by over 0.5 Å, and a metal's contacts with metals, Si or Ge aren't listed.", "mean_barrier_eV": {"r²SCAN": 1.9, "r²SCAN+rVV10": 1.91, "PBEsol": 1.68, "HSE06": 1.94, "DD-PBE0": 1.95}, "methods_spread_percent_of_r²SCAN's": 14, "methods_agree_on_the_cells'_order": true, "rates": {"about": "log₁₀ of the rate a second of such a move, from each method's mean barrier, with an assumed prefactor of 10¹³ a second, no field, and the film and the charge unchanged. An error of 0.2 eV is 1.5 powers of ten at 400 °C.", "100 °C": {"r²SCAN": -12.7, "r²SCAN+rVV10": -12.8, "PBEsol": -9.7, "HSE06": -13.2, "DD-PBE0": -13.3, "r²SCAN's_slowest_and_fastest_cells": [-16.9, -7.8]}, "400 °C": {"r²SCAN": -1.2, "r²SCAN+rVV10": -1.3, "PBEsol": 0.4, "HSE06": -1.5, "DD-PBE0": -1.6, "r²SCAN's_slowest_and_fastest_cells": [-3.6, 1.5]}}, "by_cell": {"cell 1": {"search": "174 pulls and 14 bands met 54 sites and 10 converged saddles, in 5,485 force calls, of which the last 3,851 gained little or nothing.", "barrier_eV": {"r²SCAN": 2.22, "r²SCAN+rVV10": 2.24, "PBEsol": 1.95, "HSE06": 2.22, "DD-PBE0": 2.23}, "r²SCAN": {"lowest_site": {"film's_bonds_changed": "none", "neighbours_Å": "O 1.91, O 1.93, O 2.03, O 2.15", "guest's_Bader_charge_e": 0.71, "cell's_moment_μB": 1.0, "guest's_Hirshfeld_moment_μB": 0.01, "film's_strain_energy_eV": 1.29, "atoms_within_3.6_Å_of_the_guest_xyz": "O -0.49 -1.49 1.09; O -0.48 1.86 -0.20; O 1.32 -0.91 -1.24; O 1.87 0.43 0.97; O -2.77 -0.25 0.42; Hf 1.07 2.31 1.26; Hf -2.22 1.73 0.91; O -1.24 -1.95 -1.88; Hf -2.05 -2.17 0.09; Hf 0.17 -0.70 -2.92; O 1.00 1.21 -2.65; O -0.72 1.92 2.30; Hf 2.76 0.73 -1.19; Hf 0.80 -1.89 2.50; O 2.22 -2.42 0.98; O 2.05 2.72 -0.52; Hf -0.32 2.92 -2.01; O -0.13 -0.32 3.56"}, "highest_top": {"distance_from_the_lowest_site_Å": 5.2, "film's_bonds_changed_since_then": "none", "neighbours_Å": "O 1.88, O 1.99, O 2.05, Hf 2.45, Hf 2.63", "guest's_Bader_charge_e": 0.25, "cell's_moment_μB": 1.0, "guest's_Hirshfeld_moment_μB": 0.21, "highest_filled_level": {"over_the_film's_valence_edge_eV": 2.97, "share_on_the_guest": 0.29}, "lowest_empty_level": {"over_the_film's_valence_edge_eV": 3.89, "share_on_the_guest": 0.23}, "film's_strain_energy_eV": 1.36, "atoms_within_3.6_Å_of_the_guest_xyz": "O -0.51 -1.57 -0.88; O 1.29 -0.78 1.30; O -1.17 1.19 1.19; Hf 0.75 1.09 2.06; Hf -0.71 2.41 -0.80; O 1.26 2.31 0.37; Hf -0.02 -0.35 -2.65; O -1.70 0.82 -1.91; Hf 0.46 -2.62 0.64; O 1.95 -0.28 -1.99; Hf -2.49 -1.02 -0.92; O 0.55 1.71 -2.47; Hf 2.48 1.71 -1.46; O -3.26 -1.14 0.99"}, "hops": [{"top_eV": 0.77, "neighbours_at_the_top_Å": "O 1.91, O 1.91, O 1.97, O 2.44, Hf 2.56", "next_site_eV": 0.55, "neighbours_there_Å": "O 1.95, O 1.98, O 2.14, O 2.19, O 2.57, Hf 2.67", "guest_moves_Å": 3.0, "film's_largest_move_Å": 0.1, "lesser_sites_passed": 1}, {"top_eV": 2.22, "neighbours_at_the_top_Å": "O 1.88, O 1.99, O 2.05, Hf 2.45, Hf 2.63", "next_site_eV": 0.15, "neighbours_there_Å": "O 1.85, O 1.87, O 2.47, Hf 2.63", "guest_moves_Å": 4.6, "film's_largest_move_Å": 0.4, "lesser_sites_passed": 2}, {"top_eV": 1.22, "neighbours_at_the_top_Å": "O 1.90, O 2.01, O 2.03, O 2.17, Hf 2.65", "next_site_eV": 1.06, "neighbours_there_Å": "O 1.87, O 1.96, O 2.18, Hf 2.60", "guest_moves_Å": 2.3, "film's_largest_move_Å": 0.5, "lesser_sites_passed": 1}, {"top_eV": 1.27, "neighbours_at_the_top_Å": "O 1.94, O 2.09, O 2.44, O 2.52, Hf 2.53, Hf 2.60, Hf 2.62", "next_site_eV": 0.6, "neighbours_there_Å": "O 1.87, O 1.96, O 2.38, Hf 2.58, Hf 2.93", "guest_moves_Å": 2.1, "film's_largest_move_Å": 0.2}], "film's_bonds_changed_at_the_end": "none", "lasting_change_in_the_film_eV": 0.0}}, "cell 2": {"search": "184 pulls and 5 bands met 52 sites and 12 converged saddles, in 4,551 force calls, of which the last 3,622 gained little or nothing.", "barrier_eV": {"r²SCAN": 2.0, "r²SCAN+rVV10": 2.02, "PBEsol": 1.78, "HSE06": 2.01, "DD-PBE0": 2.03}, "r²SCAN": {"lowest_site": {"film's_bonds_changed": {"broken": {"Hf–O": 14}, "made": {"Hf–O": 15}}, "neighbours_Å": "O 1.91, O 1.97, O 2.02, O 2.43", "guest's_Bader_charge_e": 0.73, "cell's_moment_μB": 1.0, "guest's_Hirshfeld_moment_μB": 0.04, "film's_strain_energy_eV": 1.16, "atoms_within_3.6_Å_of_the_guest_xyz": "O -1.67 0.91 0.10; O 1.91 -0.03 -0.47; O 0.40 -0.35 1.95; O 0.19 1.54 -1.86; O -1.61 -2.06 0.44; O -0.20 -1.52 -2.20; Hf 1.97 2.07 -0.83; Hf -2.95 -0.70 -0.30; Hf 2.49 -0.16 1.77; Hf -0.13 -2.47 1.92; O 2.16 1.79 1.43; Hf 1.74 -0.72 -2.54; Hf -1.69 2.16 -1.92; O 2.00 -2.24 1.52; O -2.65 0.28 -2.21"}, "highest_top": {"distance_from_the_lowest_site_Å": 4.1, "film's_bonds_changed_since_then": {"broken": {"Hf–O": 2}, "made": {"Hf–O": 1}}, "neighbours_Å": "O 1.86, O 1.88, O 2.39, O 2.39, Hf 2.44, O 2.50, Hf 2.52", "guest's_Bader_charge_e": 0.64, "cell's_moment_μB": 1.0, "film's_strain_energy_eV": 2.04, "atoms_within_3.6_Å_of_the_guest_xyz": "O 0.12 -1.80 0.46; O -0.28 1.66 -0.84; O -2.07 -0.94 -0.73; O -1.86 0.87 1.22; Hf 1.59 1.33 -1.29; O 1.85 -0.76 -1.50; Hf -1.69 -1.15 1.47; Hf -2.19 1.11 -1.12; O 1.97 1.91 0.68; O 0.11 -0.72 2.74; O 2.94 -0.64 0.91; Hf 1.66 -1.95 1.87; Hf 0.75 -2.88 -1.21; O -1.45 0.12 -3.10"}, "hops": [{"top_eV": 1.34, "neighbours_at_the_top_Å": "O 1.85, O 1.87, O 2.33, Hf 2.54", "next_site_eV": 0.74, "neighbours_there_Å": "O 1.91, O 1.93, O 2.42, Hf 3.01", "guest_moves_Å": 5.4, "film's_largest_move_Å": 0.7, "lesser_sites_passed": 3}, {"top_eV": 1.88, "neighbours_at_the_top_Å": "O 1.83, O 1.84, O 1.92, Hf 2.56", "next_site_eV": 0.82, "neighbours_there_Å": "O 1.91, O 2.03, O 2.04, O 2.17", "guest_moves_Å": 3.6, "film's_largest_move_Å": 0.3}, {"top_eV": 2.0, "neighbours_at_the_top_Å": "O 1.86, O 1.88, O 2.39, O 2.39, Hf 2.44, O 2.50, Hf 2.52", "next_site_eV": 0.12, "neighbours_there_Å": "O 1.81, O 1.91, O 2.18, O 2.32", "guest_moves_Å": 5.6, "film's_largest_move_Å": 0.6, "lesser_sites_passed": 2}, {"top_eV": 0.65, "neighbours_at_the_top_Å": "O 1.92, O 1.98, O 2.17, O 2.52", "next_site_eV": 0.12, "neighbours_there_Å": "O 1.81, O 1.91, O 2.18, O 2.29", "guest_moves_Å": 0.1, "film's_largest_move_Å": 0.6, "lesser_sites_passed": 3}, {"top_eV": 1.34, "neighbours_at_the_top_Å": "O 1.85, O 1.87, O 2.33, Hf 2.54", "next_site_eV": 0.13, "neighbours_there_Å": "O 1.87, O 1.96, O 2.05, O 2.54, Hf 2.73", "guest_moves_Å": 6.9, "film's_largest_move_Å": 0.6, "lesser_sites_passed": 3}, {"top_eV": 0.32, "neighbours_at_the_top_Å": "O 1.86, O 1.94, O 2.18, O 2.25, O 2.55, Hf 2.65", "next_site_eV": 0.0, "neighbours_there_Å": "O 1.91, O 1.97, O 2.02, O 2.43", "guest_moves_Å": 1.7, "film's_largest_move_Å": 0.4}], "film's_bonds_changed_at_the_end": "none", "lasting_change_in_the_film_eV": 0.0}}, "cell 3": {"search": "5 paths that a learned potential proposed, 313 pulls and 11 bands met 72 sites and 30 converged saddles, in 9,054 force calls, of which the last 3,644 gained little or nothing.", "barrier_eV": {"r²SCAN": 1.84, "r²SCAN+rVV10": 1.84, "PBEsol": 1.68, "HSE06": 1.96, "DD-PBE0": 1.96}, "r²SCAN": {"lowest_site": {"film's_bonds_changed": {"broken": {"Hf–O": 2}, "made": {"Hf–O": 1}}, "neighbours_Å": "O 1.98, O 2.08, O 2.43, Hf 2.74, Hf 2.86", "guest's_Bader_charge_e": 0.21, "cell's_moment_μB": 1.0, "guest's_Hirshfeld_moment_μB": 0.25, "highest_filled_level": {"over_the_film's_valence_edge_eV": 2.44, "share_on_the_guest": 0.37}, "lowest_empty_level": {"over_the_film's_valence_edge_eV": 3.49, "share_on_the_guest": 0.32}, "film's_strain_energy_eV": 0.53, "atoms_within_3.6_Å_of_the_guest_xyz": "O -1.52 0.25 1.24; O -0.29 -2.05 -0.16; O 0.93 1.56 -1.63; Hf 2.63 0.34 -0.70; O -0.49 -0.89 -2.55; Hf 0.43 2.82 0.01; O -2.44 1.09 -1.13; Hf -2.17 -1.75 0.83; Hf 0.80 -2.35 -1.84; O 2.29 -2.10 -0.36; O -0.39 -2.15 2.27; O 2.33 2.14 0.43; O 0.23 2.33 2.17; Hf -0.85 0.77 3.07; O 2.02 -0.58 -2.56; O 1.05 0.15 3.24; O 3.23 0.02 1.25; Hf 1.13 -3.13 1.15; Hf 0.40 0.78 -3.43"}, "highest_top": {"distance_from_the_lowest_site_Å": 8.4, "film's_bonds_changed_since_then": {"broken": {"Hf–O": 1}, "made": {"Hf–O": 2}}, "neighbours_Å": "O 1.87, O 2.01, O 2.03, O 2.24, Hf 2.56, Hf 2.61", "guest's_Bader_charge_e": 0.65, "cell's_moment_μB": 1.0, "guest's_Hirshfeld_moment_μB": 0.04, "highest_filled_level": {"over_the_film's_valence_edge_eV": 3.86, "share_on_the_guest": 0.05}, "film's_strain_energy_eV": 1.32, "atoms_within_3.6_Å_of_the_guest_xyz": "O 1.66 0.62 0.59; O -1.57 0.95 -0.82; O -1.43 -1.00 1.04; O 1.29 -1.65 -0.81; Hf -0.46 -2.52 -0.01; Hf -1.95 1.10 1.34; O -0.29 2.54 0.87; O 0.92 1.62 -2.04; Hf 2.45 0.22 -1.26; O -1.73 -2.00 -1.57; Hf -0.50 2.84 -1.27; Hf 1.75 2.40 1.37; Hf -2.65 -0.20 -2.15"}, "hops": [{"top_eV": 1.68, "neighbours_at_the_top_Å": "O 1.96, O 2.06, O 2.26, O 2.46, Hf 2.59", "next_site_eV": 1.03, "neighbours_there_Å": "O 2.04, O 2.13, O 2.26, Hf 2.69, Hf 3.43", "guest_moves_Å": 4.1, "film's_largest_move_Å": 1.5, "lesser_sites_passed": 2}, {"top_eV": 1.26, "neighbours_at_the_top_Å": "O 1.96, O 2.52, Hf 2.61, Hf 2.91, Hf 2.96", "next_site_eV": 0.73, "neighbours_there_Å": "O 1.94, O 1.99, O 2.40, Hf 2.70, Hf 2.73", "guest_moves_Å": 2.1, "film's_largest_move_Å": 0.3}, {"top_eV": 1.15, "neighbours_at_the_top_Å": "O 2.00, O 2.05, O 2.11, O 2.12", "next_site_eV": 0.67, "neighbours_there_Å": "O 1.89, O 1.93, O 2.17, O 2.47", "guest_moves_Å": 1.4, "film's_largest_move_Å": 0.8, "lesser_sites_passed": 2}, {"top_eV": 1.84, "neighbours_at_the_top_Å": "O 1.90, O 1.98, O 2.09, O 2.39, Hf 2.59", "next_site_eV": 0.29, "neighbours_there_Å": "O 1.96, O 2.23, O 2.31, Hf 2.90", "guest_moves_Å": 4.7, "film's_largest_move_Å": 0.4, "lesser_sites_passed": 2}, {"top_eV": 1.77, "neighbours_at_the_top_Å": "O 2.10, O 2.12, O 2.36, Hf 2.61, Hf 2.66, Hf 2.66", "next_site_eV": 1.37, "neighbours_there_Å": "O 1.97, O 2.08, O 2.09, Hf 2.59, Hf 2.68", "guest_moves_Å": 4.1, "film's_largest_move_Å": 0.3, "lesser_sites_passed": 2}, {"top_eV": 1.84, "top_is": "the highest point of a pull or a band, as no saddle converged", "neighbours_at_the_top_Å": "O 1.87, O 2.01, O 2.03, O 2.24, Hf 2.56, Hf 2.61", "next_site_eV": 0.16, "neighbours_there_Å": "O 2.06, O 2.16, Hf 2.82, Hf 3.14", "guest_moves_Å": 4.2, "film's_largest_move_Å": 0.3}], "film's_bonds_changed_at_the_end": {"broken": {"Hf–O": 1}, "made": {"Hf–O": 2}}, "lasting_change_in_the_film_eV": 0.08}}, "cell 4": {"search": "534 pulls and 35 bands met 126 sites and 26 converged saddles, in 14,352 force calls, of which the last 3,751 gained little or nothing. It had gone on from a lower site that was found after it first ended.", "barrier_eV": {"r²SCAN": 1.54, "r²SCAN+rVV10": 1.55, "PBEsol": 1.32, "HSE06": 1.57, "DD-PBE0": 1.57}, "r²SCAN": {"lowest_site": {"film's_bonds_changed": {"broken": {"Hf–O": 18}, "made": {"Hf–O": 23}}, "neighbours_Å": "O 1.85, O 1.90, O 2.23, O 2.40", "guest's_Bader_charge_e": 0.71, "cell's_moment_μB": 1.0, "film's_strain_energy_eV": 1.24, "atoms_within_3.6_Å_of_the_guest_xyz": "O 1.02 -1.55 0.02; O -1.60 0.98 0.27; O 1.17 1.66 0.93; O 0.05 1.75 -1.65; O -1.56 -2.02 0.95; Hf -2.70 -0.13 -0.96; Hf -0.66 2.83 0.17; O 2.20 0.29 -1.97; Hf 0.39 -2.66 1.53; Hf 2.35 0.52 2.19; Hf 2.73 -1.53 -1.06; O -1.74 0.31 -2.82; O 1.52 -1.34 2.80; O 3.47 -0.45 0.70; O -2.37 -2.15 -1.63"}, "highest_top": {"distance_from_the_lowest_site_Å": 2.5, "film's_bonds_changed_since_then": "none", "neighbours_Å": "O 1.92, O 1.95, O 1.97, O 2.11, Hf 2.58, Hf 2.63", "guest's_Bader_charge_e": 0.71, "cell's_moment_μB": 1.0, "film's_strain_energy_eV": 1.55, "atoms_within_3.6_Å_of_the_guest_xyz": "O -0.25 -0.44 -1.85; O 1.14 -1.18 1.04; O -1.24 0.91 1.23; O 0.89 1.83 -0.56; Hf -0.04 -0.22 2.57; O -1.31 -2.23 0.25; Hf 0.27 -2.45 -0.92; Hf -0.58 1.61 -2.06; O -2.34 1.03 -1.49; Hf -0.12 2.72 1.30; O 1.09 1.44 2.49; O 1.84 -1.63 -2.16; O -1.32 3.20 -0.57"}, "hops": [{"top_eV": 1.54, "neighbours_at_the_top_Å": "O 1.92, O 1.95, O 1.97, O 2.11, Hf 2.58, Hf 2.63", "next_site_eV": 1.12, "neighbours_there_Å": "O 1.93, O 1.99, O 2.09, O 2.14, Hf 2.73", "guest_moves_Å": 4.2, "film's_largest_move_Å": 0.2, "lesser_sites_passed": 1}, {"top_eV": 1.41, "top_is": "the highest point of a pull or a band, as no saddle converged", "neighbours_at_the_top_Å": "O 2.02, O 2.10, O 2.21, O 2.45, O 2.56, Hf 2.59", "next_site_eV": 1.05, "neighbours_there_Å": "O 1.92, O 1.93, O 2.22, O 2.46", "guest_moves_Å": 2.1, "film's_largest_move_Å": 0.6, "lesser_sites_passed": 3}, {"top_eV": 1.22, "neighbours_at_the_top_Å": "O 1.96, O 2.15, O 2.22", "next_site_eV": 0.24, "neighbours_there_Å": "O 1.89, O 1.93, O 2.00", "guest_moves_Å": 4.1, "film's_largest_move_Å": 0.6, "lesser_sites_passed": 3}, {"top_eV": 0.74, "neighbours_at_the_top_Å": "O 1.90, O 1.90, O 2.31", "next_site_eV": 0.73, "neighbours_there_Å": "O 1.94, O 1.97, O 2.08", "guest_moves_Å": 1.6, "film's_largest_move_Å": 0.2}], "film's_bonds_changed_at_the_end": "none", "lasting_change_in_the_film_eV": 0.0}}}, "doubts": ["Some of these results are doubtful; see the notes after them."], "notes_on_the_results": {"doubts": ["At the lowest site in cell 1, in r²SCAN, r²SCAN+rVV10, PBEsol, HSE06 and DD-PBE0, an electron lies in the film, away from the guest.", "At the lowest site in cell 2, in r²SCAN, r²SCAN+rVV10, PBEsol and HSE06, an electron lies in the film, away from the guest.", "At the lowest site in cell 2, in DD-PBE0, much of the spin lies in the film, away from the guest.", "At the highest top in cell 2, in r²SCAN, r²SCAN+rVV10, PBEsol and HSE06, an electron lies in the film, away from the guest.", "At the highest top in cell 2, in DD-PBE0, much of the spin lies in the film, away from the guest.", "In cell 2 a clearly lower chain also goes 10 Å, but was followed only as far as a shallow site, so the barrier may be too high.", "The highest top in cell 3 is the highest point of a pull or a band, as no saddle converged, so it's rough, and more often too high than too low.", "At the lowest site in cell 4, in r²SCAN, r²SCAN+rVV10, PBEsol, HSE06 and DD-PBE0, an electron lies in the film, away from the guest.", "At the highest top in cell 4, in r²SCAN, r²SCAN+rVV10, PBEsol, HSE06 and DD-PBE0, an electron lies in the film, away from the guest."]}, "run_times": ["further relaxations at one charge, in r²SCAN at the searches' cutoff, in our DFT code, 4 runs (109 atoms): 93 to 114 s each on one H200.", "a stretch of the search for hops, in r²SCAN at the searches' cutoff, in our DFT code, 5 runs (109 atoms): 750 to 2,205 s each on one H200.", "bands that could complete a lower chain, in r²SCAN at the searches' cutoff, in our DFT code, 2 runs (109 atoms): 93 to 141 s each on one H100.", "single points in r²SCAN, with the search for lower states, in our DFT code, 16 runs (108 to 109 atoms): 72 to 2,009 s each on 8 vCPUs (AMD EPYC, AMD EPYC 9755, Intel Xeon).", "single points in r²SCAN, then r²SCAN+rVV10, then PBEsol, with the search for lower states, in our DFT code, 11 runs (109 atoms): 258 to 1,449 s each on 8 vCPUs (AMD EPYC, AMD EPYC 9755, Intel Xeon).", "single points in HSE06, then DD-PBE0, with the search for lower states, in our DFT code, 8 runs (109 atoms): 29 to 43 s each on one H200.", "relaxations of the film with the guest taken out, in r²SCAN at the searches' cutoff, in our DFT code, 5 runs (108 atoms): 133 to 319 s each on 4 vCPUs (AMD EPYC, AMD EPYC 9755).", "searches for saddles and their ends with a learned potential, and not DFT, 2 runs (109 atoms): 216 to 258 s each on one shared H100.", "saddles from proposed paths, in r²SCAN at the searches' cutoff, in our DFT code (109 atoms): 151 s on one H200.", "a stretch of the search for hops, in r²SCAN at the searches' cutoff, in our DFT code (109 atoms): 1,366 s on one H100.", "single points in HSE06, then DD-PBE0, with the search for lower states, in our DFT code, 3 runs (109 atoms): 34 to 47 s each on one H100."]}